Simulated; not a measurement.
{"formula": "Bi6MnSe10", "space_group": "R-3m", "property": "magnetocrystalline anisotropy and orbital moments", "method": {"name": "r²SCAN with spin–orbit coupling, in the projected form, by second variation", "program": "dft", "known_error": "On insulators with first-row d³ or high-spin d⁵ ions in our tests, it missed the measured anisotropy by up to 0.35 meV per magnetic atom. On eight of those in the DFT code, second variation missed by up to 0.13 meV, which was half of that crystal's measured value, and gave the wrong sign for one with a tiny anisotropy. r²SCAN has no unique form for spins that can tilt. On 60 random magnets with small cells, in the DFT code but with older PAW data and coarser k-meshes, the spin–orbit part in its multicollinear form, which we trust less, differed from the projected form's by a median of 21%, and had the other sign for 6. In the projected form, second variation came within 10% of self-consistent runs for 56 of the 58 of those that had both."}, "notes": ["These values belong to the calculated collinear order, which may well not be the real one, and another order would have others.", "The anisotropy is for 0 K, and includes the dipolar energy. We haven't tested the orbital moments against measurements.", "An element's sites are numbered as they come in the structure.", "The remaining notes are on the crystal's structure and ground state.", "Without spin–orbit coupling, the gap in r²SCAN+rVV10 of a compound of Pb, Bi or Po can be far wider than the real one, as it is in PbTe and Bi₂Te₃.", "r²SCAN+rVV10 can choose the wrong magnetic order, or give one to a crystal that really has none."], "caution": "Some of these results are doubtful; see the notes after them.", "structure": {"cell": {"a": 4.109, "c": 97.428}, "sites": [["Bi", "6c", 0, 0, 0.2372], ["Bi", "6c", 0, 0, 0.2983], ["Bi", "6c", 0, 0, 0.4694], ["Mn", "3a", 0, 0, 0], ["Se", "6c", 0, 0, 0.051], ["Se", "6c", 0, 0, 0.1161], ["Se", "6c", 0, 0, 0.1811], ["Se", "6c", 0, 0, 0.3478], ["Se", "6c", 0, 0, 0.4133]], "relaxed_in": "r²SCAN+rVV10", "starting_structure": "a guess, made by putting other elements into another crystal's structure, and relaxing or resizing it with learned potentials"}, "values": {"anisotropy_constant_MJ_per_m3": -0.049, "anisotropy_energy_meV_per_magnetic_atom": -0.15, "easy_plane_at_right_angles_to": "c", "direction_is_clear_of_the_known_error": false, "spin_magnetisation_T": 0.12, "orbital_moments_μB": {"spins along c": {"Bi2": -0.005, "Mn": 0.012, "Se1": 0.001}, "spins along a": {"Bi2": -0.003, "Mn": 0.012, "Se1": 0.003}}}, "ground_state": {"method": "r²SCAN+rVV10", "program": "dft", "energy_above_hull_meV_per_atom": 8, "magnetic_order": "ferromagnetic", "kind_of_order_is_decided_in_this_method": false}, "notes_on_the_results": {"notes": ["Spin–orbit coupling is added to the collinear state by second variation. In r²SCAN the spin moments within atomic spheres are Mn 4.47, Se1 0.04, Se4 0.03 μB. Without spin–orbit coupling, and on a rough k-mesh, the gap is about 0.7 eV.", "The spins come out lying in the plane at right angles to c. Along c they cost 0.147 meV per magnetic atom more, so K = −0.049 MJ/m³, to within about 0.015 from the k-points and their smearing. In our tests on insulators semilocal functionals have missed by as much as this K, so which direction is easiest is in some doubt.", "In meV per magnetic atom, the energy along a less that along c is made of −0.021 from spin–orbit coupling in second variation and −0.125 from the dipolar fields between the atoms (without a sample's shape). Half the change in each element's spin–orbit energy is Bi +0.008, Mn +0.040, Se +0.019. That splits what two elements cause together equally between them, and would add up to the first part if second order were exact. Here the shares add up to +0.067, which is far from it, so they are at best a rough guide to which element causes the anisotropy.", "Orbital moments are means over a site's atoms, projected on orthogonalised (Löwdin) atomic orbitals, in second variation, and positive where parallel to the atom's spin.", "The anisotropy field 2|K|/M would be 1.01 T, but no field, magnetic hardness or energy product is given as a value where μ₀M is under 0.2 T.", "The dipolar part is summed over the spin density of the run without spin–orbit coupling. It leaves out each atom's field on itself, taking an atom to be all the points that lie nearest to it. With touching spheres as the atoms, it would be −0.123 meV per magnetic atom, in place of −0.125.", "In its projected form, r²SCAN sees the spin density only along the direction that is being tested, so a tilt of the spins away from that direction has no exchange field.", "By the DFT code's own check, second variation's spin–orbit part may be off even in sign, through terms of higher order in the coupling or too coarse a k-mesh.", "The finest k-mesh has 392 points, with a smearing of 0.05 eV. The directions are compared by their free energies at that smearing. Summing the second variation by tetrahedra, which have no smearing but converge more slowly with the k-mesh, would make the whole energy along a less that along c −0.171 meV per magnetic atom, in place of −0.147. The PAW data and the cutoff, of 528 eV, are the defaults of the DFT code.", "The remaining notes are on the crystal's structure and ground state.", "The magnetic order is undecided, since the lowest states are too close to rank with confidence.", "A further run with spin–orbit coupling ended with markedly other moments than the ground state's, which may or may not be the coupling's doing."]}, "run_times": {"this_property": ["r²SCAN single point (17 atoms, 49 k-points, spin-polarised): 16 s on 8 vCPUs (Intel Xeon).", "NumPy and SciPy, dipolar sum over the spin density: 14 s on 8 vCPUs (Intel Xeon).", "r²SCAN single point with force-theorem magnetic anisotropy, continued from the converged state, 2 runs (17 atoms, 49 k-points, spin-polarised): 60 s and 2.1 min (392-point k-mesh for the non-self-consistent bands) on 8 vCPUs (Intel Xeon).", "Together these used 29 vCPU-minutes."]}}